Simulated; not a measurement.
{"formula": "Ba2Sb3", "space_group": "P2_1/c", "property": "vacancy", "of": {"defect": "Sb vacancy", "site": ["Sb", "4e", 0.411, 0.7056, 0.6652], "charge": 0}, "method": {"name": "r²SCAN+rVV10 supercell, relaxed in a fixed cell", "program": "dft", "known_error": "In 25 pure metals the vacancy's energy was 0.3 eV from the measured one on average and up to 1.1 eV off, and five vacancies other than O's in compounds with a gap were 0.2 to 1.1 eV too low; no alloy or metallic compound was checked, and of magnetic compounds only two oxides, whose O vacancies were 0.3 and 0.9 eV too high."}, "notes": ["It is in a supercell of 80 atoms that repeats every 13.9 Å.", "In the compound the chemical potential of Sb is at most its element's, and wherever it is lower, the vacancy costs less by as much.", "Only the neutral defect was calculated, though in a crystal with a gap a charged one may cost less.", "An element's sites are numbered in the order in which the structure lists them.", "The values leave out spin–orbit coupling.", "The remaining notes are on the crystal's structure and ground state.", "Without spin–orbit coupling, a narrow gap in r²SCAN+rVV10 of a compound of Sb, Te, Hg or Tl can be too wide as well as too narrow."], "structure": {"cell": {"a": 6.969, "b": 13.516, "c": 15.881, "beta": 90.25}, "sites": [["Ba", "4e", 0.024, 0.2273, 0.2387], ["Ba", "4e", 0.2478, 0.6229, 0.0077], ["Ba", "4e", 0.2514, 0.126, 0.9922], ["Ba", "4e", 0.4731, 0.5246, 0.2446], ["Sb", "4e", 0.0007, 0.0205, 0.6683], ["Sb", "4e", 0.1024, 0.5484, 0.6581], ["Sb", "4e", 0.2416, 0.1162, 0.4197], ["Sb", "4e", 0.2599, 0.6336, 0.4287], ["Sb", "4e", 0.411, 0.7056, 0.6652], ["Sb", "4e", 0.4935, 0.2295, 0.6593]], "relaxed_in": "r²SCAN+rVV10", "starting_structure": "a calculated one from the Materials Project"}, "values": {"formation_energy_with_its_atom_put_in_its_element_eV": 1.33, "the_same_with_no_atom_moved_eV": 1.54, "element_as": "rhombohedral Sb (space group R-3m)", "change_of_net_moment_muB": 1.0}, "ground_state": {"method": "r²SCAN+rVV10", "program": "dft", "energy_above_hull_meV_per_atom": 0, "magnetic_order": "none"}, "notes_on_the_results": {"notes": ["Of the sites that DFT relaxed, the cheapest is Sb5.", "Relaxing moves the nearest atoms: 2 Sb by between 0.12 Å inwards and 0.41 Å outwards. The only distance that shortens by 0.4 Å or more, to under 3.6 Å, is Sb–Sb, from 3.78 to 3.33 Å.", "The crystal's gap in r²SCAN+rVV10 is 0.52 eV, and the vacancy leaves no level deep in it, and no free electrons or holes.", "A learned potential (PET-OMat) gave DFT its first guesses, and found no other low minimum by pushing the atoms around this vacancy. From the undistorted crystal, DFT reached the same energy. Also relaxed: Sb1, 0.05 eV higher (its largest move is Sb's 0.52 Å, its shortest new contact is Sb–Sb at 2.93 Å and its highest filled level lies about 0.2 eV above the valence band); Sb2, 0.09 eV higher (its largest move is Sb's 0.35 Å, its shortest new contact is Sb–Sb at 3.22 Å and its highest filled level lies about 0.2 eV above the valence band); Sb3, 0.11 eV higher (its largest move is Sb's 0.35 Å and its highest filled level lies about 0.6 eV above the valence band); Sb4, 0.23 eV higher; Sb6, 0.25 eV higher."]}, "run_times": {"this_property": ["The learned potential PET-OMat, relaxations of a supercell with a vacancy (79 atoms, 6 defect positions): 77 s on 16 vCPUs (AMD EPYC).", "r²SCAN+rVV10 relaxation in a fixed cell, 19 runs (6 k-points): from 78 s (80 atoms, 7 steps) to 8.1 min (79 atoms, 12 steps) on 16 vCPUs, summing to 77 min.", "r²SCAN+rVV10 single point, 34 runs (79 atoms): from 60 s (6 k-points) to 11 min (3×3×3 k-mesh, spin-polarised) on 16 vCPUs, summing to 1.8 h.", "r²SCAN+rVV10 single point, 2 runs (40 atoms): 34 s (12 k-points) and 2.0 min (54 k-points) on 4 vCPUs (Intel Xeon 6975P-C).", "Together these used 49 vCPU-hours.", "Its runs, timed or not, include those on the perfect crystal, but not any shared ones behind its element's energy."]}}